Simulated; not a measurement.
{"formula": "Mg8RhIr2", "space_group": "Immm", "property": "Mössbauer parameters", "of": {"nucleus": "193Ir"}, "method": {"name": "r²SCAN", "program": "dft", "known_error": "These runs use's own PAW data, which differ from the ground state's."}, "notes": ["Spin–orbit coupling is left out, which can move the gradients at and beside Ir. In our tests it moved some heavy elements' by next to nothing, and Bi's in Bi₂Se₃ by over half."], "values": {"sites": {"Ir": {"isomer_shift_mm_per_s": 1.12, "quadrupole_splitting_mm_per_s": -1.52, "Vzz_1e21_V_per_m2": -9.02, "asymmetry": 0.76, "Vzz_axis": "along c"}}}, "structure": {"cell": {"a": 4.354, "b": 7.193, "c": 12.293}, "sites": [["Mg", "4g", 0, 0.3116, 0], ["Mg", "4i", 0, 0, 0.1452], ["Mg", "8l", 0, 0.2169, 0.3434], ["Rh", "2b", 0, 0.5, 0.5], ["Ir", "4j", 0.5, 0, 0.3042]], "relaxed_in": "r²SCAN", "starting_structure": "a calculated one from the Alexandria database"}, "ground_state": {"method": "r²SCAN", "program": "dft", "energy_above_hull_meV_per_atom": 40, "magnetic_order": "none"}, "notes_on_the_results": {"notes": ["The parameters are for atoms at rest. Velocities are for the γ ray of 73 keV. The splitting has the sign of eQVzz, for the ground level's tabulated quadrupole moment Q of +751 mb (Stone, IAEA, INDC(NDS)-0833, 2021).", "By Löwdin's projections in the DFT code, Ir's d orbitals hold 8.87 electrons, and dxy + dx²−y² − (dxz + dyz)/2 − dz² is +0.02, with z along the axis of Vzz. These counts move charge from anions to cations, so they compare only between sites with like neighbours, and to about 0.03 electron. A positive imbalance makes Vzz more positive, but uneven p orbitals, which aren't counted, often outweigh it.", "The isomer shift is against Ir metal, from the density at the nucleus by a straight line that is fitted to the measured shifts of 7 sites. So few sites make the known error itself unsure, and five of them are complex ions, which we calculated in salts of our own choice."]}, "run_times": {"this_property": ["r²SCAN single point with electric field gradients (11 atoms, 1,080 k-points): 1.9 min on 4 vCPUs (Intel Xeon).", "r²SCAN single point with electric field gradients on a coarser k-mesh as a check (11 atoms, 480 k-points): 47 s on 4 vCPUs (Intel Xeon).", "r²SCAN single point (11 atoms, 480 k-points): 33 s on 4 vCPUs (AMD EPYC).", "Together these used 13 vCPU-minutes."]}}